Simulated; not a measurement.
{"formula": "SBr3Cl", "space_group": "Pmn2_1", "property": "refractive index and optical absorption", "method": {"name": "r²SCAN+rVV10 by independent particles, moved to HSE06's gap, without excitons, local fields, phonons or spin–orbit coupling", "program": "dft", "known_error": "In our tests on 54 crystals with direct gaps over 1.2 eV, it missed the refractive index measured below the gap by 3% on average, while Abbe numbers were about a quarter too high, and absorption near the edge was often only half the measured."}, "notes": ["Local fields would lower the index and the absorption most for light polarised perpendicular to its chains.", "The onsets share the error of HSE06's gap. In our tests on 150 semiconductors to which it gave 1 to 4 eV, HSE06 missed the measured gap by 0.3 eV on average, and was up to about 1 eV too narrow in ionic ones.", "Coordinates of k are in the reciprocal axes of the conventional cell.", "The remaining notes are on the crystal's structure and ground state.", "The gap of a halide in r²SCAN+rVV10 is typically 25 to 35% too narrow, by our tests."], "caution": "Some of these results are doubtful; see the notes after them.", "structure": {"cell": {"a": 7.741, "b": 8.243, "c": 4.969}, "sites": [["S", "2a", 0, 0.1843, 0], ["Br", "2a", 0, 0.8066, 0.1499], ["Br", "4b", 0.2317, 0.1928, 0.2952], ["Cl", "2a", 0, 0.4131, 0.8559]], "relaxed_in": "r²SCAN+rVV10", "starting_structure": "a calculated one from the Alexandria database"}, "values": {"refractive_index_at_long_wavelengths": 2.33, "electronic_permittivity": 5.45, "refractive_index_at_589_nm": 2.57, "refractive_index_at_589_nm_by_polarisation": {"along a": 3.05, "along b": 2.0, "along c": 2.56}, "birefringence_at_long_wavelengths": 0.773, "birefringence_at_589_nm": 1.053, "abbe_number": 6.6, "onset_of_direct_absorption_at_1_per_μm_eV": 3.25, "onset_above_band_gap_eV": 0.33, "onset_of_direct_absorption_at_10_per_μm_eV": 3.4, "direct_absorption_at_589_nm_per_μm": 0, "efficiency_of_an_ideal_solar_cell_0.5_μm_thick_by_direct_absorption_percent": 2.2}, "ground_state": {"method": "r²SCAN+rVV10", "program": "dft", "energy_above_hull_meV_per_atom": 16, "magnetic_order": "none"}, "notes_on_the_results": {"notes": ["Every transition is moved up by 0.71 eV, which makes the least direct gap 3.22 eV, as in HSE06. The band gap in HSE06 is 2.92 eV, and without phonons nothing is absorbed between the two.", "The transition across r²SCAN+rVV10's least direct gap, at a point near k = (0.44, 0.5, 0), is weak: its Kane energy 2|p|²/m is 0.29 eV, as a mean over polarisations (0.00 along a, 0.04 along b and 0.82 along c). That is summed over the 2 transitions within about 0.03 eV of the lowest. The first transition at that point whose mean Kane energy is 1 eV or more lies 0.19 eV higher.", "Some polarisation reaches 1 per μm at 3.23 eV, and at 3.33 eV all of them do, a spread of 0.10 eV. By axis, it is first reached at 3.29 eV along a, 3.33 eV along b and 3.23 eV along c.", "Up to 10 eV, the mean ε₂, smoothed by 0.1 eV, has peaks of 18 at 3.7 eV and 3.4 at 5.3 eV.", "Sunlight (AM1.5G) offers 2.3 mA/cm² above the band gap of 2.92 eV, of which a film 500 nm thick on a mirror, with no reflection at its front, absorbs 0.9 by direct transitions. With only the radiative loss of a perfect absorber with that gap, a film's efficiency would be 2.2%. With so indirect a gap a real film also absorbs with a phonon's help, as silicon does, and could be far more efficient.", "Spin–orbit coupling, which is left out, narrows the band gap by 0.07 eV, and may move the onsets by as much.", "The remaining notes are on the crystal's structure and ground state.", "The crystal's relaxation moved far from the starting structure.", "Another structure of this formula, one from Alexandria in space group Ama2, lies 15 meV per atom below the crystal."]}, "run_times": {"this_property": ["HSE06 single point with band energies (10 atoms, 45 k-points, bands at 11 k-points): 57 s on 16 vCPUs (Intel Xeon).", "r²SCAN+rVV10 single point with independent-particle optics (10 atoms, 54 k-points, 90 bands, k·p interpolation between the k-points): 42 s on 4 vCPUs (Intel Xeon).", "r²SCAN+rVV10 single point with independent-particle optics (10 atoms, 54 k-points, 1 k-point for the optics, 24 empty bands): 45 s on 4 vCPUs (Intel Xeon).", "Together these used 21 vCPU-minutes."]}}